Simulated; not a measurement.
{"formula": "La3NiGaS7", "space_group": "P6_3", "property": "band gap and magnetic moments under pressure", "method": {"name": "r²SCAN, from cells of slightly less and more volume with the shape and atoms relaxed, at 0 K", "program": "dft", "known_error": "In our tests of r²SCAN on nine mostly stiff crystals without moments, the gap's dE/d ln V was on average 1.0 eV from the measured one and its dE/dP 7 meV per GPa, though a soft crystal's error per GPa can be many times that, and those tests say nothing of a magnet's slopes."}, "notes": ["The remaining notes are on the crystal's structure and ground state.", "r²SCAN can choose the wrong magnetic order, or give one to a crystal that really has none."], "caution": "The crystal's structure or ground state is in some doubt; see the notes after the results.", "values": {"gap_slope_with_pressure_meV_per_GPa": -39.7, "gap_slope_with_log_volume_eV": 2.26, "least_direct_gap_slope_with_log_volume_eV": 1.0, "log_moment_slope_with_log_volume": 0.17, "hydrostatic_bulk_modulus_GPa": 57.0}, "structure": {"cell": {"a": 10.135, "c": 6.134}, "sites": [["La", "6c", 0.146, 0.3736, 0], ["Ni", "2a", 0, 0, 0.3056], ["Ga", "2b", "1/3", "2/3", 0.4215], ["S", "2b", "1/3", "2/3", 0.7862], ["S", "6c", 0.0889, 0.2229, 0.5646], ["S", "6c", 0.0966, 0.5763, 0.2766]], "relaxed_in": "r²SCAN", "starting_structure": "a guess, made by putting other elements into a known structure and scaling its cell"}, "ground_state": {"method": "r²SCAN", "program": "dft", "energy_above_hull_meV_per_atom": 0, "band_gap_eV": 1.66, "magnetic_order": "antiferromagnetic"}, "notes_on_the_results": {"notes": ["With 2% less and more volume (steps of 0.02 in ln V), and the shape and atoms relaxed, in the same magnetic order, the pressure changes by +1.18 and −1.10 GPa, which is a bulk modulus of 57.0 GPa. Each 1% of volume changes a by 0.20% and c by 0.59%.", "The r²SCAN gap changes by −47 meV when squeezed and by +43 meV when stretched, so dE/d ln V is 2.26 eV and dE/dP is −39.7 meV per GPa.", "The least direct gap changes by −21 meV when squeezed and by +19 meV when stretched, so its dE/d ln V is 1.00 eV and its dE/dP is −17.6 meV per GPa.", "The integral of the spin density's size, which is 0.16 μB per atom, changes by −0.36% when squeezed and by +0.31% when stretched, so d ln m/d ln V is 0.17.", "The remaining notes are on the crystal's structure and ground state.", "Without a U, the gap in r²SCAN of a compound with moments on an open d shell can be several times too narrow."]}, "run_times": {"this_property": ["r²SCAN relaxation in a fixed cell, 7 runs (24 atoms, 96 k-points, spin-polarised): from 37 s (1 step) to 2.7 min (5 steps) on 16 vCPUs (AMD EPYC), summing to 9.1 min.", "r²SCAN single point with band energies, 3 runs (24 atoms, 96 k-points, bands at 41 k-points, spin-polarised): 57 to 80 s each on 16 vCPUs (AMD EPYC), summing to 3.3 min.", "Together these used 3.3 vCPU-hours."]}}